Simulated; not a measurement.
{"subject": "Segregation of N to the coincidence interface of Mo(110) with TiN(001)", "series": ["Guests at the coincidence interface of Mo(110) with TiN(001), in which the guest changes", "N at the interfaces of Mo (bcc), in which the other material or the faces that meet changes"], "method": "Plane-wave PAW r²SCAN, at a cutoff of 510 eV, with no spin–orbit coupling, zero-point energy or entropy. The periodic cell has 150 sites and one guest for every 0.84 nm² of the interface, 8.2 Å from its images. Its size is fixed, and its second interface, whose atoms are held, is 13.4 Å away across the Mo. The learned potential PET-MAD proposed forms at the interface from 70 starts. r²SCAN relaxed 7 of those forms, mostly the likeliest to be lowest. The perfect crystal, in a cell of 128 sites, was searched likewise. The starts had the guest both on sites and in holes, and an atom that it replaces goes to the perfect crystal. A guest beside a vacancy wasn't tried, and a large one may lie lower there. Nor was it tried on the sites of the TiN or inside that, where it may lie lower. Relaxations ran to 0.015 eV/Å, looser than the program's default, on 5 k-points with a Gaussian smearing of 0.25 eV. Each energy is a single point on 30 k-points, at a smearing of 0.15 eV, with a search for lower electronic states, extrapolated to no smearing. In those the program solves a few k-points and interpolates to the rest, which isn't its default, and the search's trials take a coarser mesh. The other cells' meshes are about as dense. The other methods are such single points on r²SCAN's lowest structures, scaled to their own volume of Mo: PBEsol (480 eV, lengths × 0.9932) and RPBE (480 eV, lengths × 1.008). Neighbours are an element's atoms up to 1.25 times as far as its nearest. A segregation energy is a form's energy less that of the guest's lowest form in the perfect crystal, so a negative one means that the interface binds it. Whether the guest would dissolve or precipitate isn't tested.", "known_errors": "In our tests on 6 cases at interfaces, twice the area moved the lowest segregation energy by 0.04 eV on average (8% of the mean size, and at most 0.11 eV), and the change in the work of separation by 0.07 eV on average (8% of the mean size, and at most 0.18 eV). Harder searches on other potentials found a form over 0.05 eV lower, in the bulk or at the interface, in none of 20 random cases, and on the faces in 4 of 20. None of those tests had a compound wire or SiO2. ", "lab_check": "Too few measurements could be compared to pass or fail our segregation energies at interfaces. Against the only one, a loosely measured enthalpy at Al's interface with Al₂O₃, r²SCAN bound the guest too weakly, by 57% of the measured size.", "clean_interface": {"method": "r²SCAN", "surface_cells_of_wire_and_partner": [12, 10], "angle_between_their_shortest_lattice_vectors_deg": 26.2, "wire_strain_percent": 0, "partner_principal_strains_percent": [-1.9, -4.1], "wire_thickness_A": 13.4, "partner_thickness_A": 8.8, "wire_atoms_in_a_full_layer": 12, "wire_atoms_added_at_the_interface": -2, "wires_outer_layers": [{"atoms": 10, "spacing_from_the_partners_first_layer_A": 2.15}], "pairs_across_the_interface": {"Mo-N": {"shortest_A": 2.19, "within_2.7_A": {"pairs_per_nm2": 11.9, "mean_A": 2.21}}, "Mo-Ti": {"shortest_A": 2.7, "within_3.77_A": {"pairs_per_nm2": 47.5, "mean_A": 2.96}}}, "parted_face": "The faces keep the interface's own arrangement or number of atoms, so they aren't both perfect.", "work_of_adhesion_against_a_perfect_face_J_m2": 2.2, "work_of_parting_one_layer_within_the_wire_J_m2": 5.0, "found_by": "learned potentials' searches over translations and the number of the wire's atoms, with the lowest forms relaxed in r²SCAN. The orientation and termination were chosen, and the interface was kept sharp."}, "in_the_perfect_crystal": [{"form": "interstitial", "r²SCAN": {"nearest_site_of_the_clean_cell_A": 1.58, "guest_to_neighbours_A": {"Mo": [1.93, 1.93, 2.19, 2.19, 2.19, 2.19]}, "guest_Voronoi_volume_A3": 9.2, "largest_move_of_the_host_A": 0.35, "guest_Bader_charge_e": -1.54}}, {"form": "in place of Mo", "r²SCAN": {"site_without_the_guest": {"neighbours": "14 Mo at a mean 2.91 Å", "Voronoi_volume_A3": 15.6}, "guest_off_that_site_A": 1.37, "guest_to_neighbours_A": {"Mo": [2.03, 2.12, 2.12, 2.12, 2.12]}, "guest_Voronoi_volume_A3": 12.8, "largest_move_of_the_host_A": 0.25, "guest_Bader_charge_e": -1.41, "above_the_lowest_eV": 1.05}}], "at_the_interface": [{"form": "interstitial, 1.1 Å from the plane", "such_places_per_nm2": 2.37, "r²SCAN": {"nearest_site_of_the_clean_cell_A": 1.73, "guest_to_neighbours_A": {"Mo": [2.02, 2.04, 2.15, 2.17], "Ti": [2.08]}, "guest_Voronoi_volume_A3": 10.3, "largest_move_of_the_host_A": 0.3, "guest_Bader_charge_e": -1.54, "segregation_energy_eV": -2.32}}, {"form": "interstitial, 1.3 Å from the plane", "such_places_per_nm2": 1.19, "r²SCAN": {"nearest_site_of_the_clean_cell_A": 1.8, "guest_to_neighbours_A": {"Mo": [2.07, 2.07, 2.38, 2.39, 2.43, 2.44], "Ti": [2.15]}, "guest_Voronoi_volume_A3": 10.6, "largest_move_of_the_host_A": 0.28, "guest_Bader_charge_e": -1.56, "segregation_energy_eV": -2.28}}, {"form": "interstitial, 1.1 Å from the plane", "such_places_per_nm2": 2.37, "r²SCAN": {"nearest_site_of_the_clean_cell_A": 1.79, "guest_to_neighbours_A": {"Mo": [2.04, 2.04, 2.12, 2.12, 2.33], "Ti": [2.1]}, "guest_Voronoi_volume_A3": 9.6, "largest_move_of_the_host_A": 0.29, "guest_Bader_charge_e": -1.57, "segregation_energy_eV": -2.23}}, {"form": "interstitial, 1.4 Å from the plane", "such_places_per_nm2": 1.19, "r²SCAN": {"nearest_site_of_the_clean_cell_A": 2.09, "guest_to_neighbours_A": {"Mo": [2.2, 2.21, 2.29, 2.29, 2.32, 2.33], "Ti": [2.22]}, "guest_Voronoi_volume_A3": 10.4, "largest_move_of_the_host_A": 0.16, "guest_Bader_charge_e": -1.54, "segregation_energy_eV": -1.98}}, {"form": "interstitial, 1.2 Å from the plane", "such_places_per_nm2": 2.37, "r²SCAN": {"nearest_site_of_the_clean_cell_A": 1.91, "guest_to_neighbours_A": {"Mo": [2.07, 2.11, 2.28, 2.31, 2.36], "Ti": [2.09]}, "guest_Voronoi_volume_A3": 10.6, "largest_move_of_the_host_A": 0.17, "guest_Bader_charge_e": -1.55, "segregation_energy_eV": -1.98}}, {"form": "interstitial, 1.2 Å from the plane", "such_places_per_nm2": 2.37, "r²SCAN": {"nearest_site_of_the_clean_cell_A": 1.62, "guest_to_neighbours_A": {"Mo": [2.04, 2.05, 2.32, 2.33, 2.34], "Ti": [2.13]}, "guest_Voronoi_volume_A3": 10.4, "largest_move_of_the_host_A": 0.45, "guest_Bader_charge_e": -1.56, "segregation_energy_eV": -1.78}}], "lowest_form": {"segregation_energy_eV": {"r²SCAN": -2.32, "PBEsol": -2.27, "RPBE": -2.12}, "agreement": "The methods agree on the sign. In r²SCAN, PBEsol and RPBE the interface binds the guest. They span 0.20 eV, or 9% of the largest."}, "cohesion": {"method": "The cell is parted between its two materials by 13 Å of vacuum, with a dipole correction, and relaxed. The change in the work of separation is the guest's energy on the faces less that in its lowest form at the interface (Rice and Wang's measure), so a positive one strengthens it and a negative one embrittles it. This is ideal brittle parting, with no plasticity, and it matters only as far as the guest gathers there. r²SCAN relaxed 7 of the potential's forms on the faces. Places that would also send a loosely bound Mo atom of the face to the perfect crystal aren't counted. The two materials stay joined at the cell's second interface.", "lab_check": "This sort missed its lab check, of the sign of a guest's effect on adhesion. With the guest in the lowest form that counted on either face, r²SCAN (in some cases r²SCAN+rVV10) had the right sign in 12 of 13 cases where it lowers a measured adhesion, and in 6 of 11 where it raises one (3 of 11 before we found values on oxides' faces unsound, and stopped counting them). With the guest kept on the wire's face those were 9 of 13 and 9 of 11. Most of the measurements are loose, and a bare face can be far more reactive than a real one.", "doubts": ["Some of these results are doubtful; see the notes after them."], "with_the_guest_on_the_face_of_the_wire": {"form": "added, 1.1 Å beyond the outermost plane of the face of Mo", "r²SCAN": {"guest_to_neighbours_A": {"Mo": [1.92, 1.95, 2.1]}, "largest_move_of_the_host_A": 0.14, "guest_Bader_charge_e": -1.27, "change_in_work_function_eV": 0.17, "segregation_energy_eV": -2.62}, "change_in_work_of_separation_eV_per_guest": {"r²SCAN": -0.29, "PBEsol": -0.23, "RPBE": -0.5}, "at_this_coverage": {"r²SCAN": {"J_m2": -0.06, "percent_of_the_clean_work": -1.9}}, "agreement": "The methods agree on the sign. In r²SCAN, PBEsol and RPBE it lowers the work of separation of the interface. They span 0.27 eV, or 54% of the largest."}, "with_the_guest_on_the_face_of_the_other_material": {"form": "added, 1.2 Å beyond the outermost plane of the face of TiN", "r²SCAN": {"guest_to_neighbours_A": {"N": [1.41]}, "largest_move_of_the_host_A": 0.15, "guest_Bader_charge_e": -0.8, "change_in_work_function_eV": 0.52, "segregation_energy_eV": 0.64}, "change_in_work_of_separation_eV_per_guest": {"r²SCAN": 2.96, "PBEsol": 3.03, "RPBE": 2.65}, "at_this_coverage": {"r²SCAN": {"J_m2": 0.56, "percent_of_the_clean_work": 19.0}}, "agreement": "The methods agree on the sign. In r²SCAN, PBEsol and RPBE it raises the work of this parting, which isn't the easiest. They span 0.38 eV, or 13% of the largest."}, "notes_on_the_results": {"doubts": ["Relaxed again without the guest, the host of the form on the Mo ends in another form, 1.51 eV below the clean parted cell in r²SCAN. The guest's energies there count from that host. If it takes that form only once the guest has gone, they're too high by as much.", "So its faces are metastable, and the value of a guest that disturbs them is unsure by up to about 1.6 eV."]}}, "structure": {"about": "The lowest form at the interface, relaxed in r²SCAN, in Å, from the guest outwards. The interface is normal to z.", "cell": [[8.186, 0.0, 0.0], [1.819, 10.29, 0.0], [0.0, 0.0, 22.202]], "atoms": "N 0.00 0.00 0.00; Mo 2.01 0.16 0.13; Mo -1.97 0.53 0.01; Ti 0.00 0.15 2.08; Mo -0.19 -2.14 0.01; Mo 0.25 -0.51 -2.09; Mo 0.23 2.65 0.06; N 0.05 -1.91 2.21; N -2.03 0.15 2.22; N 2.05 0.14 2.27; Mo -0.69 2.03 -2.22; N -0.03 2.20 2.26; Mo -2.51 -0.63 -2.22; Ti -2.00 -1.93 2.15; Ti 2.11 -1.92 2.12; Mo 2.09 2.01 -2.13; Ti 1.99 2.23 2.26; Ti -2.08 2.20 2.22; Mo 3.02 -0.57 -2.16; Mo 1.13 -3.18 -2.12; Mo -1.55 -3.13 -2.16; Mo -3.78 -1.76 0.01; Mo 3.76 2.19 0.14; N 0.00 0.15 4.35; Mo -3.32 2.00 -2.19; Ti 0.09 -3.96 2.17; Mo 1.17 0.71 -4.36; Mo -2.37 3.90 0.14; Mo 2.42 -3.91 0.07; Ti 4.11 0.15 2.19; Mo -1.56 0.69 -4.40; Ti 0.04 -1.91 4.33; Ti -0.10 4.26 2.21; Ti 2.04 0.14 4.34; Ti -2.04 0.15 4.35; Mo -0.65 -1.88 -4.39; Mo -2.18 -4.35 0.04; Ti -0.04 2.21 4.40; Mo 2.24 4.39 0.11; N -4.02 -1.91 2.21; N -1.97 -3.99 2.23; N 2.15 -3.95 2.25; N -2.00 -1.91 4.32; N 2.09 -1.91 4.29; N 4.04 2.20 2.30; Mo 2.05 -1.86 -4.37; Mo 1.10 4.56 -2.20; N 1.96 4.29 2.29; N -2.15 4.24 2.30; N 2.00 2.21 4.39; Mo -1.55 4.61 -2.17; N -2.09 2.21 4.38; Mo 0.26 3.27 -4.40; Mo -4.31 -3.17 -2.17; Mo -3.39 -1.89 -4.39; N 0.09 -3.96 4.33; Mo 3.88 0.70 -4.41; N 4.10 0.15 4.33; Mo -2.49 3.27 -4.40; Ti -4.00 -3.99 2.16; N -0.09 4.26 4.38; Ti -1.96 -3.97 4.34; Mo 2.98 3.27 -4.37; Ti -4.04 -1.90 4.33; Ti 2.14 -3.95 4.34; Mo 0.26 -4.45 -4.39; Ti 4.01 4.27 2.26; Mo 3.89 4.54 -2.13; Ti 4.04 2.20 4.38; Ti 1.96 4.28 4.38; Ti -2.14 4.26 4.39; Ti -0.01 0.15 6.55; Mo 0.27 -0.60 -6.61; Mo -2.49 -4.44 -4.39; N 0.04 -1.90 6.49; N 2.04 0.15 6.49; N -2.05 0.15 6.52; Mo 2.97 -4.46 -4.37; Mo -0.65 1.97 -6.60; N -0.05 2.21 6.57; Ti 2.09 -1.90 6.47; Mo -2.49 -0.59 -6.60; Ti -2.00 -1.90 6.52; N -4.00 -3.97 4.35; Ti 1.99 2.21 6.56; Mo 2.08 1.98 -6.62; Ti -2.09 2.20 6.54; Mo 2.98 -0.59 -6.61; N 4.00 4.27 4.40; Mo 1.17 -3.17 -6.61; Mo -1.55 -3.17 -6.60; Ti 0.07 -3.95 6.49; Ti 4.10 0.15 6.49; Mo -3.39 1.98 -6.61; Ti -0.10 4.28 6.54; N -1.96 -3.95 6.52; N -4.05 -1.90 6.49; N 2.13 -3.96 6.49; N 4.05 2.22 6.54; N 1.95 4.27 6.53; Mo 1.18 4.55 -6.61; N -2.14 4.28 6.56; Mo -1.56 4.56 -6.60; Mo -4.31 -3.16 -6.61; Ti -4.00 -3.95 6.55; N 0.01 0.11 8.71; Ti 4.00 4.28 6.57; Ti 2.03 0.11 8.62; Ti 0.00 -1.95 8.66; Mo 3.89 4.55 -6.61; N 2.08 -1.90 8.49; Mo -1.55 0.66 -8.79; Mo 1.17 0.71 -8.85; Ti -2.02 0.21 8.76; Ti -0.01 2.25 8.72; Mo -0.64 -1.85 -8.80; N -2.01 -1.90 8.67; N 2.00 2.19 8.74; N -2.10 2.21 8.75; Mo 2.08 -1.89 -8.90; Mo 0.29 3.25 -8.81; N 0.09 -3.95 8.55; N 4.08 0.16 8.55; Mo -3.39 -1.93 -8.80; Mo 3.87 0.68 -8.87; Ti 2.14 -3.90 8.62; Mo -2.50 3.26 -8.81; Ti -4.02 -1.84 8.66; N -0.10 4.29 8.75; Ti 4.01 2.20 8.66; Ti -2.00 -4.00 8.76; Ti 1.97 4.30 8.66; Mo 2.99 3.26 -8.87; Mo 0.29 -4.46 -8.86; Ti -2.19 4.25 8.72; Mo -2.48 -4.44 -8.79; N -4.03 -3.90 8.71; Mo 2.99 -4.49 -8.85; N 3.98 4.31 8.74; Mo 0.29 -0.50 11.06; Mo -0.71 1.95 -10.89; Mo -2.52 -0.68 -10.94; Mo 2.08 2.02 10.95; Mo 3.02 -0.61 -10.98; Mo -1.50 -3.11 -10.94; Mo 1.15 -3.18 -10.98; Mo -3.30 1.95 -10.96; Mo -1.49 4.55 -10.89; Mo 1.10 4.55 -10.96; Mo -4.31 -3.29 11.06; Mo 3.91 4.48 10.95"}, "run_times": ["relaxations with the learned potential PET-MAD, which propose the guest's sites, 4 runs (128 to 150 atoms): 62 to 485 s each on 16 vCPUs (AMD EPYC, Intel Xeon).", "r²SCAN relaxation, 12 runs (128 to 151 atoms): 151 to 1,870 s each on 8 vCPUs (AMD EPYC, Intel Xeon).", "r²SCAN single point, with a search for lower electronic states, in the DFT code, 4 runs (128 to 150 atoms): 35 to 75 s each on one H200.", "PBEsol stresses of the perfect crystal, for its lattice, in the DFT code (1 atoms): 5 s on 16 vCPUs (AMD EPYC).", "PBEsol single point, with a search for lower electronic states, in the DFT code, 6 runs (128 to 151 atoms): 269 to 2,698 s each on 16 vCPUs (AMD EPYC, Intel Xeon).", "RPBE stresses of the perfect crystal, for its lattice, in the DFT code (1 atoms): 4 s on 16 vCPUs (AMD EPYC).", "RPBE single point, with a search for lower electronic states, in the DFT code, 6 runs (128 to 151 atoms): 164 to 1,749 s each on 16 vCPUs (AMD EPYC, Intel Xeon).", "r²SCAN single point, with a search for lower electronic states, in the DFT code, 12 runs (150 to 151 atoms): 746 to 5,231 s each on 16 vCPUs (AMD EPYC, AMD EPYC 9755, Intel Xeon).", "PBEsol single point, with a search for lower electronic states, in the DFT code, 2 runs (150 atoms): 24 to 35 s each on one H200.", "RPBE single point, with a search for lower electronic states, in the DFT code, 2 runs (150 atoms): 24 to 41 s each on one H200.", "r²SCAN relaxation (150 atoms): 21 s on one H200.", "r²SCAN relaxation, 12 runs (149 to 151 atoms): 477 to 1,071 s each on 16 vCPUs (AMD EPYC, Intel Xeon)."]}